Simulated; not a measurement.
{"series": "Permittivity and gap: a (hkl) superlattice of anatase TiO₂ and SiO₂, with 3 and 1 planes of cations in turn, stress-free", "what_changes": "the layers' plane", "about": "These values are gathered from the members' own records, and the series may have further members that aren't given here. A pair of members is compared in the methods that have both. The methods disagree on it if two put it in opposite orders, each by more than any stated margin, and it's otherwise too close to tell if one is within that margin. Signs are counted likewise. A percentage is null where the mean size is within the margin. Agreement between methods doesn't show that they're right.", "quantities": [{"quantity": "1000 over the static permittivity normal to the layers", "methods_and_checks": ["DFT in VASP at 0 K, in small ordered cells, from structures that the learned potential PET-MAD proposed. Each functional has its own relaxations. A ferroelectric cell's permittivity is that of one frozen domain. So a dopant or strain that makes it more polar can lower it here, and yet raise it at room temperature, by bringing the Curie point nearer. No such permittivity has a check against measurements. Of the checks against measurements that bear on such cells, r²SCAN+rVV10 passed 1 and missed 2, as the members' records say. None was of a superlattice."], "members": [{"member": "(001)", "note": "By formal charges, its ions' shifts give a polarisation in µC/cm² of 2 in r²SCAN+rVV10, 1.8 in PBEsol and 1.9 in the LDA.", "r²SCAN+rVV10": 68.9, "PBEsol": 66.4, "LDA": 70.5}, {"member": "(100)", "r²SCAN+rVV10": 32.7, "PBEsol": 31.0, "LDA": 34.0}], "agreement": {"margin": 0.6, "all methods": {"on_each_member's_sign": {"agree": 2, "disagree": 0}, "on_each_pair's_order": {"agree": 1, "disagree": 0}}, "PBEsol against r²SCAN+rVV10": {"on_each_member's_sign": {"agree": 2, "disagree": 0}, "on_each_pair's_order": {"agree": 1, "disagree": 0}, "mean_difference": -2.1, "mean_absolute_difference_as_percent_of_the_mean_size": 4.1, "mean_absolute_difference_in_changes_between_members_as_percent_of_their_mean_size": 2.2}, "LDA against r²SCAN+rVV10": {"on_each_member's_sign": {"agree": 2, "disagree": 0}, "on_each_pair's_order": {"agree": 1, "disagree": 0}, "mean_difference": 1.45, "mean_absolute_difference_as_percent_of_the_mean_size": 2.9, "mean_absolute_difference_in_changes_between_members_as_percent_of_their_mean_size": 0.8}}}, {"quantity": "1000 over the mean static permittivity", "methods_and_checks": ["DFT in VASP at 0 K, in small ordered cells, from structures that the learned potential PET-MAD proposed. Each functional has its own relaxations. A ferroelectric cell's permittivity is that of one frozen domain. So a dopant or strain that makes it more polar can lower it here, and yet raise it at room temperature, by bringing the Curie point nearer. No such permittivity has a check against measurements. Of the checks against measurements that bear on such cells, r²SCAN+rVV10 passed 1 and missed 2, as the members' records say. None was of a superlattice."], "members": [{"member": "(001)", "note": "By formal charges, its ions' shifts give a polarisation in µC/cm² of 2 in r²SCAN+rVV10, 1.8 in PBEsol and 1.9 in the LDA.", "r²SCAN+rVV10": 52.5, "PBEsol": 50.0, "LDA": 55.9}, {"member": "(100)", "r²SCAN+rVV10": 32.0, "PBEsol": 31.9, "LDA": 35.4}], "agreement": {"margin": 0.6, "all methods": {"on_each_member's_sign": {"agree": 2, "disagree": 0}, "on_each_pair's_order": {"agree": 1, "disagree": 0}}, "PBEsol against r²SCAN+rVV10": {"on_each_member's_sign": {"agree": 2, "disagree": 0}, "on_each_pair's_order": {"agree": 1, "disagree": 0}, "mean_difference": -1.3, "mean_absolute_difference_as_percent_of_the_mean_size": 3.1, "mean_absolute_difference_in_changes_between_members_as_percent_of_their_mean_size": 11.7}, "LDA against r²SCAN+rVV10": {"on_each_member's_sign": {"agree": 2, "disagree": 0}, "on_each_pair's_order": {"agree": 1, "disagree": 0}, "mean_difference": 3.4, "mean_absolute_difference_as_percent_of_the_mean_size": 8.0, "mean_absolute_difference_in_changes_between_members_as_percent_of_their_mean_size": 0.0}}}, {"quantity": "the permittivity between fields of ±1 MV/cm normal to the layers", "methods_and_checks": ["DFT in VASP at 0 K, in small ordered cells, from structures that the learned potential PET-MAD proposed. Each functional has its own relaxations. Of the checks against measurements that bear on such cells, r²SCAN+rVV10 passed none and missed 1, as the members' records say. None was of a superlattice."], "members": [{"member": "(001)", "r²SCAN+rVV10": 14.5, "PBEsol": 15.0, "LDA": 14.2}, {"member": "(100)", "r²SCAN+rVV10": 30.5, "PBEsol": 32.3, "LDA": 29.4}], "agreement": {"margin": 0.9, "all methods": {"on_each_member's_sign": {"agree": 2, "disagree": 0}, "on_each_pair's_order": {"agree": 1, "disagree": 0}}, "PBEsol against r²SCAN+rVV10": {"on_each_member's_sign": {"agree": 2, "disagree": 0}, "on_each_pair's_order": {"agree": 1, "disagree": 0}, "mean_difference": 1.15, "mean_absolute_difference_as_percent_of_the_mean_size": 5.1, "mean_absolute_difference_in_changes_between_members_as_percent_of_their_mean_size": 8.1}, "LDA against r²SCAN+rVV10": {"on_each_member's_sign": {"agree": 2, "disagree": 0}, "on_each_pair's_order": {"agree": 1, "disagree": 0}, "mean_difference": -0.7, "mean_absolute_difference_as_percent_of_the_mean_size": 3.1, "mean_absolute_difference_in_changes_between_members_as_percent_of_their_mean_size": 5.0}}}, {"quantity": "the gap, in eV", "methods_and_checks": ["DFT in VASP at 0 K, in small ordered cells, from structures that the learned potential PET-MAD proposed. Each functional has its own relaxations, but for the hybrids and any G₀W₀, which are on the r²SCAN+rVV10 structures. Of the checks against measurements that bear on such cells, HSE06 passed 1 and missed none, as the members' records say. None was of a superlattice."], "members": [{"member": "(001)", "r²SCAN+rVV10": 2.45, "PBEsol": 2.13, "LDA": 2.12, "HSE06": 3.66, "dielectric-dependent hybrid": 3.69}, {"member": "(100)", "r²SCAN+rVV10": 2.23, "PBEsol": 1.85, "LDA": 1.81, "HSE06": 3.41, "dielectric-dependent hybrid": 3.39}], "agreement": {"margin": 0.02, "all methods": {"on_each_member's_sign": {"agree": 2, "disagree": 0}, "on_each_pair's_order": {"agree": 1, "disagree": 0}}, "PBEsol against r²SCAN+rVV10": {"on_each_member's_sign": {"agree": 2, "disagree": 0}, "on_each_pair's_order": {"agree": 1, "disagree": 0}, "mean_difference": -0.35, "mean_absolute_difference_as_percent_of_the_mean_size": 15.0, "mean_absolute_difference_in_changes_between_members_as_percent_of_their_mean_size": 27.3}, "LDA against r²SCAN+rVV10": {"on_each_member's_sign": {"agree": 2, "disagree": 0}, "on_each_pair's_order": {"agree": 1, "disagree": 0}, "mean_difference": -0.375, "mean_absolute_difference_as_percent_of_the_mean_size": 16.0, "mean_absolute_difference_in_changes_between_members_as_percent_of_their_mean_size": 40.9}, "HSE06 against r²SCAN+rVV10": {"on_each_member's_sign": {"agree": 2, "disagree": 0}, "on_each_pair's_order": {"agree": 1, "disagree": 0}, "mean_difference": 1.2, "mean_absolute_difference_as_percent_of_the_mean_size": 51.1, "mean_absolute_difference_in_changes_between_members_as_percent_of_their_mean_size": 13.6}, "dielectric-dependent hybrid against r²SCAN+rVV10": {"on_each_member's_sign": {"agree": 2, "disagree": 0}, "on_each_pair's_order": {"agree": 1, "disagree": 0}, "mean_difference": 1.2, "mean_absolute_difference_as_percent_of_the_mean_size": 51.3, "mean_absolute_difference_in_changes_between_members_as_percent_of_their_mean_size": 36.4}}}]}